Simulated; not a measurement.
{"material": "Hf(0001) on LaScO₃(001) (orthorhombic perovskite structure)", "family": "metal films on oxides and halides", "design": {"metal": "Hf(0001)", "substrate": "LaScO3(001)"}, "interface": "Hf(0001) on LaScO₃(001) (orthorhombic perovskite structure)", "metal_structure": "hcp", "model": "A clean film on a clean face, at 0 K. It is strained to a common cell with at least six of its atoms to a layer, and never to a smaller one or a multiple of that, even where the two lattices match, so it usually meets the face at many different sites. The work of adhesion is the work to part them, or twice the metal's surface energy if that is less. The contact angle follows from it by the Young–Dupré equation.", "method": "r²SCAN+rVV10 with PAW at 450 eV, in the DFT code. The learned potential PET-MAD searched for the face's reconstruction and the film's placing, and DFT relaxed the lowest that it found, with the ceramic's lower half held and the film's outer layers rigid. There is no dipole correction. Each material's crystal and surface energy, and an insulator's band edges, were calculated once beforehand, and aren't among this design's timed runs.", "check_against_measurements": {"summary": "The work of adhesion was compared with published wetting, mostly read at second hand (Harding 1970, Ogino 1973, Li 1992, Gladkikh 2015, and others). Nearly all is of liquid drops, whose works were divided by 0.78, the median ratio of the liquids' measured tensions to the calculated surface energies. On 46 pairs, changes were 0.73 J/m² off, against 0.84 for predicting none, but changes of substrate alone were no better than predicting none, and Fe, Co and Ni on silica came out about 1 J/m² too low. So the least change is supported only for a change of metal. A single contact angle, fitted to all pairs, does better, at 0.60. Pairs that reacted in the laboratory were left out, though some are allowed here, such as Ti on MgO. The angle was not scored, and the height and the barrier are unchecked. Three pairs that were found later, on Y₂O₃ and BaTiO₃, were missed by 0.4 to 0.6 J/m², and leave those figures nearly as they are. Only 16 of the listed crystals were compared, so the rest are unchecked, as are films of Sb, Bi and compounds.", "properties": {"work of adhesion": {"bar": "missed, with an error in a change of 0.73 J/m² where at most 0.45 was allowed, and 73% of signs right where 80% were needed", "least_change_taken_as_resolved": "0.8 J/m²"}}, "failed": {"a work of adhesion's change between two substrates": "an error in a change of 0.68 J/m², against a bar of 0.45 and 0.60 for predicting no change"}}, "work_of_adhesion_J_per_m2": 2.3, "work_to_part_J_per_m2": 2.3, "work_to_part_before_sides_relax_J_per_m2": 3.55, "work_to_part_by_PET_MAD_J_per_m2": 1.96, "given_back_as_sides_relax_J_per_m2": {"film": 0.24, "ceramic": 1.02}, "contact_angle_degrees": 87, "metal_surface_energy_J_per_m2": 2.17, "ceramic_surface_energy_mean_of_both_faces_J_per_m2": 1.52, "first_layer_above_highest_ceramic_atom_angstrom": 1.42, "first_layer_to_nearest_ceramic_atom": {"Hf–O": {"least_angstrom": 2.03, "mean_angstrom": 2.59, "film_atoms": 11, "film_atoms_near_the_least": 7, "near_means_within_angstrom": 0.35}, "Hf–La": {"least_angstrom": 3.28, "mean_angstrom": 3.63, "film_atoms": 11, "film_atoms_near_the_least": 5, "near_means_within_angstrom": 0.35}, "Hf–Sc": {"least_angstrom": 3.0, "mean_angstrom": 3.61, "film_atoms": 11, "film_atoms_near_the_least": 4, "near_means_within_angstrom": 0.35}}, "in_the_top_angstrom_of_a_cell_of_the_bare_face": "3 O, 2 La and 2 Sc", "area_angstrom2": 93.2, "film_principal_strains": [0.0179, -0.0526], "angle_as_laid_between_film_shortest_in_plane_bond_and_face_shortest_repeat_degrees": 13.1, "k_mesh": [3, 2, 1], "electron_barrier_with_HSE06_edges_eV": 1.46, "ceramic_HSE06_gap_on_its_mesh_eV": 5.86, "barrier_range_over_the_middle_atoms_eV": 0.48, "barrier_definition": "The bulk's HSE06 conduction edge, lined up on the electrostatic potential at the slab's middle atoms, less the slab's r²SCAN+rVV10 Fermi level. The range is the span of those atoms' line-ups. That span is between single sites of a thin, relaxed slab, and isn't the mean's error. In 173 test designs the innermost atoms alone moved the mean by at most about 0.25 eV.", "bulk_HSE06_and_r2SCAN_edges_seconds_on_16_CPUs": 309, "crystals": ["LaScO₃ is indexed in Pnma, with a = 5.776 Å, b = 8.071 Å, c = 5.665 Å, as DFT relaxed it. It started from the Crystallography Open Database's entry 1532823, which PET-MAD relaxed first."], "structure_relaxed_by_PET_MAD": {"cell_angstrom": [[0.0, 8.071, 0.0], [-11.551, 0.0, 0.0], [0.0, 0.0, 31.034]], "elements": ["O", "O", "O", "O", "O", "O", "La", "La", "Sc", "Sc", "Sc", "Sc", "La", "La", "O", "O", "O", "O", "O", "O", "O", "O", "O", "O", "O", "O", "La", "La", "Sc", "Sc", "Sc", "Sc", "La", "La", "O", "O", "O", "O", "O", "O", "O", "O", "O", "O", "O", "O", "La", "La", "Sc", "Sc", "Sc", "Sc", "La", "La", "O", "O", "O", "O", "O", "O", "O", "O", "O", "O", "O", "O", "La", "La", "Sc", "Sc", "Sc", "Sc", "La", "La", "O", "O", "O", "O", "O", "O", "Hf", "Hf", "Hf", "Hf", "Hf", "Hf", "Hf", "Hf", "Hf", "Hf", "Hf", "Hf", "Hf", "Hf", "Hf", "Hf", "Hf", "Hf", "Hf", "Hf", "Hf", "Hf", "Hf", "Hf", "Hf", "Hf", "Hf", "Hf", "Hf", "Hf", "Hf", "Hf", "Hf", "Hf", "Hf", "Hf", "Hf", "Hf", "Hf", "Hf", "Hf", "Hf", "Hf", "Hf"], "positions_angstrom": [[-2.062, 4.114, 5.5], [-7.838, 4.114, 5.5], [-2.063, 8.003, 5.502], [-7.838, 8.003, 5.502], [-11.281, 2.022, 5.806], [-5.505, 2.022, 5.806], [-3.078, 6.058, 6.321], [-8.854, 6.058, 6.321], [-6.022, 0.083, 6.372], [-0.246, 0.083, 6.372], [-6.022, 3.96, 6.371], [-0.246, 3.96, 6.371], [-3.091, 2.023, 6.149], [-8.867, 2.023, 6.149], [-5.626, 6.058, 6.53], [-11.402, 6.058, 6.53], [-4.145, 3.757, 7.514], [-9.921, 3.757, 7.514], [-4.145, 0.295, 7.516], [-9.921, 0.295, 7.516], [-1.11, 3.684, 8.126], [-6.886, 3.684, 8.126], [-1.109, 0.357, 8.128], [-6.885, 0.357, 8.128], [-2.651, 6.056, 8.607], [-8.427, 6.056, 8.607], [-5.522, 2.021, 9.157], [-11.298, 2.021, 9.157], [-2.899, 8.07, 9.166], [-8.675, 8.07, 9.166], [-2.899, 4.042, 9.165], [-8.675, 4.042, 9.165], [-0.192, 6.056, 9.18], [-5.967, 6.056, 9.18], [-3.073, 2.02, 9.693], [-8.848, 2.02, 9.693], [-4.596, 4.453, 10.339], [-10.372, 4.453, 10.339], [-4.596, 7.654, 10.339], [-10.372, 7.654, 10.339], [-1.718, 4.443, 10.889], [-7.519, 4.393, 10.931], [-1.724, 7.69, 10.908], [-7.51, 7.694, 10.913], [-0.2, 2.019, 11.567], [-5.985, 2.017, 11.528], [-3.133, 6.056, 11.921], [-8.886, 6.058, 11.928], [-5.778, 8.071, 12.024], [-0.008, 8.059, 12.012], [-5.774, 4.02, 12.025], [-0.007, 4.06, 11.98], [-2.681, 1.996, 12.014], [-8.434, 2.029, 12.037], [-5.604, 6.047, 12.533], [-11.309, 6.061, 12.507], [-4.055, 3.589, 13.204], [-9.859, 3.661, 13.208], [-4.015, 0.384, 13.14], [-9.878, 0.453, 13.32], [-1.115, 3.727, 13.758], [-6.965, 3.667, 13.816], [-1.104, 0.259, 13.8], [-6.981, 0.445, 13.768], [-2.572, 5.991, 14.269], [-8.552, 6.109, 14.33], [-5.457, 1.951, 14.891], [0.167, 2.066, 14.718], [-2.866, -0.144, 14.857], [-8.626, 0.087, 14.917], [-2.83, 4.024, 14.85], [-8.686, 4.109, 14.829], [-0.105, 6.062, 14.81], [-5.987, 5.951, 14.843], [-2.956, 1.907, 15.389], [-9.061, 2.138, 15.479], [-4.599, 4.302, 15.912], [-10.56, 4.334, 16.233], [-4.753, 7.69, 15.682], [-9.904, 7.518, 16.547], [-3.83, 4.482, 17.807], [-2.565, 1.683, 17.443], [-1.858, 6.711, 18.071], [-7.072, 5.039, 18.126], [-6.076, 2.138, 18.219], [-4.787, 7.6, 17.721], [-9.914, 5.749, 17.786], [-9.052, 2.76, 17.524], [-7.858, 7.907, 18.053], [-12.185, 3.836, 17.83], [-11.159, 0.588, 17.894], [-5.162, 5.499, 20.405], [-4.109, 2.563, 20.37], [-3.12, 7.744, 20.495], [-8.407, 6.234, 20.489], [-7.36, 3.278, 20.518], [-6.244, 0.307, 20.531], [-11.462, 6.9, 20.342], [-10.408, 3.98, 20.323], [-9.381, 1.084, 20.338], [-2.069, 4.753, 20.432], [-12.547, 1.799, 20.335], [-3.845, 4.374, 23.02], [-2.794, 1.438, 23.02], [-1.744, 6.575, 23.02], [-6.995, 5.107, 23.02], [-5.945, 2.172, 23.02], [-4.895, 7.309, 23.02], [-10.146, 5.841, 23.02], [-9.095, 2.906, 23.02], [-8.045, 8.042, 23.02], [-12.246, 3.64, 23.02], [-11.196, 0.705, 23.02], [-5.245, 5.596, 25.534], [-4.195, 2.661, 25.534], [-3.144, 7.798, 25.534], [-8.395, 6.33, 25.534], [-7.345, 3.395, 25.534], [-6.295, 0.46, 25.534], [-11.546, 7.064, 25.534], [-10.496, 4.129, 25.534], [-9.445, 1.194, 25.534], [-2.094, 4.863, 25.534], [-12.596, 1.928, 25.534]]}, "structure_relaxed_by_DFT": {"cell_angstrom": [[0.0, 8.071, 0.0], [-11.551, 0.0, 0.0], [0.0, 0.0, 31.034]], "elements": ["O", "O", "O", "O", "O", "O", "La", "La", "Sc", "Sc", "Sc", "Sc", "La", "La", "O", "O", "O", "O", "O", "O", "O", "O", "O", "O", "O", "O", "La", "La", "Sc", "Sc", "Sc", "Sc", "La", "La", "O", "O", "O", "O", "O", "O", "O", "O", "O", "O", "O", "O", "La", "La", "Sc", "Sc", "Sc", "Sc", "La", "La", "O", "O", "O", "O", "O", "O", "O", "O", "O", "O", "O", "O", "La", "La", "Sc", "Sc", "Sc", "Sc", "La", "La", "O", "O", "O", "O", "O", "O", "Hf", "Hf", "Hf", "Hf", "Hf", "Hf", "Hf", "Hf", "Hf", "Hf", "Hf", "Hf", "Hf", "Hf", "Hf", "Hf", "Hf", "Hf", "Hf", "Hf", "Hf", "Hf", "Hf", "Hf", "Hf", "Hf", "Hf", "Hf", "Hf", "Hf", "Hf", "Hf", "Hf", "Hf", "Hf", "Hf", "Hf", "Hf", "Hf", "Hf", "Hf", "Hf", "Hf", "Hf"], "positions_angstrom": [[-2.062, 4.114, 5.5], [-7.838, 4.114, 5.5], [-2.063, 8.003, 5.502], [-7.838, 8.003, 5.502], [-11.281, 2.022, 5.806], [-5.505, 2.022, 5.806], [-3.078, 6.058, 6.321], [-8.854, 6.058, 6.321], [-6.022, 0.083, 6.372], [-0.246, 0.083, 6.372], [-6.022, 3.96, 6.371], [-0.246, 3.96, 6.371], [-3.091, 2.023, 6.149], [-8.867, 2.023, 6.149], [-5.626, 6.058, 6.53], [-11.402, 6.058, 6.53], [-4.145, 3.757, 7.514], [-9.921, 3.757, 7.514], [-4.145, 0.295, 7.516], [-9.921, 0.295, 7.516], [-1.11, 3.684, 8.126], [-6.886, 3.684, 8.126], [-1.109, 0.357, 8.128], [-6.885, 0.357, 8.128], [-2.651, 6.056, 8.607], [-8.427, 6.056, 8.607], [-5.522, 2.021, 9.157], [-11.298, 2.021, 9.157], [-2.899, 8.07, 9.166], [-8.675, 8.07, 9.166], [-2.899, 4.042, 9.165], [-8.675, 4.042, 9.165], [-0.192, 6.056, 9.18], [-5.967, 6.056, 9.18], [-3.073, 2.02, 9.693], [-8.848, 2.02, 9.693], [-4.596, 4.453, 10.339], [-10.372, 4.453, 10.339], [-4.596, 7.654, 10.339], [-10.372, 7.654, 10.339], [-1.709, 4.459, 10.849], [-7.504, 4.422, 10.885], [-1.71, 7.656, 10.855], [-7.514, 7.689, 10.894], [-0.168, 2.011, 11.493], [-5.974, 2.01, 11.497], [-3.145, 6.051, 11.926], [-8.896, 6.053, 11.939], [-5.787, 8.067, 12.057], [-0.018, 8.055, 12.007], [-5.785, 4.013, 12.036], [-0.016, 4.051, 11.986], [-2.661, 1.982, 12.046], [-8.429, 2.001, 12.069], [-5.643, 6.044, 12.544], [-11.345, 6.052, 12.522], [-4.024, 3.631, 13.137], [-9.858, 3.639, 13.159], [-4.002, 0.337, 13.09], [-9.896, 0.417, 13.309], [-1.16, 3.624, 13.681], [-7.003, 3.646, 13.754], [-1.186, 0.347, 13.683], [-7.014, 0.439, 13.754], [-2.545, 6.001, 14.252], [-8.633, 6.081, 14.319], [-5.552, 1.975, 15.018], [0.119, 2.027, 14.755], [-2.931, -0.129, 14.804], [-8.671, 0.056, 14.92], [-2.849, 4.024, 14.782], [-8.756, 4.081, 14.791], [-0.117, 6.125, 14.861], [-6.077, 5.901, 14.88], [-2.996, 1.901, 15.405], [-9.068, 2.112, 15.473], [-4.571, 4.318, 15.853], [-10.537, 4.33, 16.174], [-4.783, 7.68, 15.666], [-10.083, 7.548, 16.424], [-3.846, 4.474, 17.746], [-2.651, 1.647, 17.439], [-1.822, 6.687, 18.038], [-7.06, 5.111, 18.086], [-5.968, 2.201, 18.258], [-4.86, 7.55, 17.691], [-9.88, 5.763, 17.751], [-9.086, 2.809, 17.493], [-7.888, 8.011, 18.075], [-12.141, 3.837, 17.819], [-11.17, 0.616, 17.865], [-5.12, 5.498, 20.323], [-4.027, 2.617, 20.364], [-3.159, 7.812, 20.368], [-8.392, 6.287, 20.45], [-7.402, 3.318, 20.415], [-6.21, 0.311, 20.476], [-11.412, 6.905, 20.279], [-10.377, 4.002, 20.24], [-9.415, 1.148, 20.299], [-2.067, 4.79, 20.362], [-12.553, 1.812, 20.282], [-3.812, 4.442, 22.98], [-2.762, 1.508, 22.98], [-1.712, 6.644, 22.98], [-6.963, 5.176, 22.98], [-5.913, 2.241, 22.98], [-4.862, 7.378, 22.98], [-10.113, 5.91, 22.98], [-9.063, 2.975, 22.98], [-8.013, 8.111, 22.98], [-12.213, 3.709, 22.98], [-11.163, 0.774, 22.98], [-5.212, 5.665, 25.493], [-4.162, 2.73, 25.493], [-3.112, 7.867, 25.493], [-8.363, 6.399, 25.493], [-7.313, 3.464, 25.493], [-6.263, 0.529, 25.493], [-11.513, 7.133, 25.493], [-10.463, 4.198, 25.493], [-9.413, 1.263, 25.493], [-2.062, 4.932, 25.493], [-12.564, 1.997, 25.493]]}, "notes_on_the_results": {"warnings": ["The ceramic's top, from which the height is taken, is at its highest O, and 0.73 Å above the bare face's. Of the atoms in its outer 1 Å, 3 of 6 O have risen by 0.16 to 0.73 Å and 1 of 4 La has sunk by 0.27 Å. The rest have kept their heights within 0.1 Å."]}, "run_times": ["search of a film's placings with PET-MAD (124 atoms): 154 s on 16 vCPUs (AMD EPYC).", "r²SCAN+rVV10 relaxation of a slab, 5 runs (44 to 124 atoms): 58 to 710 s each on 16 vCPUs (AMD EPYC).", "r²SCAN+rVV10 levels of a slab (124 atoms): 101 s on 16 vCPUs (AMD EPYC)."]}